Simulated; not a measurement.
{"formula": "Ba5Nb2O10", "space_group": "Cmc2_1", "property": "Raman spectrum", "method": {"name": "harmonic modes at Γ, from force constants, Born charges and Raman tensors by perturbation theory in r²SCAN, with Placzek's formula for a powder's areas at 532 nm and 300 K, off resonance", "program": "The DFT code, with our own scripts for the modes, their symmetries and their areas", "known_error": "In our tests on 40 insulators, half of 110 measured Raman lines were met within 1.4%, and nine in ten within 7%; none of those crystals had an imaginary mode at Γ."}, "notes": ["Strongest means of largest area. Widths aren't calculated, and a narrow line may stand taller.", "A mode whose frequency is imaginary or zero has no Raman strength.", "Only a few kinds of bond are examined in naming a mode's motion, so it may also stretch others.", "Polar modes are given at their transverse frequencies, with only the Raman area that is scattered within about 15 cm⁻¹ of those. Their longitudinal and oblique waves scatter at other frequencies, and are left out of the lines, the total and the shares.", "A negative frequency is an imaginary one.", "Stability away from Γ wasn't calculated.", "The remaining notes are on the crystal's structure and ground state.", "In a wide-gap oxide of Ti, V, Nb, Ta, Mo or W, the gap in r²SCAN is typically 0 to 15% below the measured edge of absorption, by our tests."], "caution": "Some of these results are doubtful; see the notes after them.", "values": {"lines_allowed_by_symmetry": 99, "strongest_line_cm-1": null, "strongest_line_percent_of_area": null, "strongest_line_efficiency_1e-9_per_cm_per_sr": null, "total_efficiency_1e-9_per_cm_per_sr": null, "lines": [{"frequency_cm-1": -77, "symmetry": "A2", "area_percent_of_strongest": null, "kinetic_energy_and_motion": "O 61%, Ba 38%"}, {"frequency_cm-1": -72, "symmetry": "B1", "area_percent_of_strongest": null, "kinetic_energy_and_motion": "O 59%, Ba 40%"}, {"frequency_cm-1": -16, "symmetry": "A2", "area_percent_of_strongest": null, "kinetic_energy_and_motion": "O 83%, Ba 15%; turns Nb₂O₉ groups"}, {"frequency_cm-1": -9, "symmetry": "B1", "area_percent_of_strongest": null, "kinetic_energy_and_motion": "O 92%; turns Nb₂O₉ groups"}, {"frequency_cm-1": 39, "symmetry": "A1", "area_percent_of_strongest": null, "kinetic_energy_and_motion": "Ba 69%, Nb 16%"}, {"frequency_cm-1": 39, "symmetry": "A2", "area_percent_of_strongest": null, "kinetic_energy_and_motion": "Ba 60%, O 24%, Nb 16%"}, {"frequency_cm-1": 45, "symmetry": "A1", "area_percent_of_strongest": null, "kinetic_energy_and_motion": "Ba 77%"}, {"frequency_cm-1": 52, "symmetry": "A2", "area_percent_of_strongest": null, "kinetic_energy_and_motion": "Ba 59%, O 24%, Nb 16%"}, {"frequency_cm-1": 53, "symmetry": "B2", "area_percent_of_strongest": null, "kinetic_energy_and_motion": "Ba 88%"}, {"frequency_cm-1": 65, "symmetry": "B1", "area_percent_of_strongest": null, "kinetic_energy_and_motion": "O 61%, Ba 35%"}, {"frequency_cm-1": 66, "symmetry": "B2", "area_percent_of_strongest": null, "kinetic_energy_and_motion": "Ba 96%"}, {"frequency_cm-1": 70, "symmetry": "A1", "area_percent_of_strongest": null, "kinetic_energy_and_motion": "Ba 72%"}, {"frequency_cm-1": 74, "symmetry": "B1", "area_percent_of_strongest": null, "kinetic_energy_and_motion": "Ba 77%"}, {"frequency_cm-1": 75, "symmetry": "B2", "area_percent_of_strongest": null, "kinetic_energy_and_motion": "Ba 73%, Nb 20%"}, {"frequency_cm-1": 79, "symmetry": "A1", "area_percent_of_strongest": null, "kinetic_energy_and_motion": "Ba 66%, O 31%"}, {"frequency_cm-1": 80, "symmetry": "A2", "area_percent_of_strongest": null, "kinetic_energy_and_motion": "Ba 57%, O 42%"}, {"frequency_cm-1": 85, "symmetry": "B1", "area_percent_of_strongest": null, "kinetic_energy_and_motion": "Ba 57%, O 35%"}, {"frequency_cm-1": 88, "symmetry": "A1", "area_percent_of_strongest": null, "kinetic_energy_and_motion": "Ba 87%"}, {"frequency_cm-1": 89, "symmetry": "A2", "area_percent_of_strongest": null, "kinetic_energy_and_motion": "Ba 73%, O 20%"}, {"frequency_cm-1": 90, "symmetry": "B2", "area_percent_of_strongest": null, "kinetic_energy_and_motion": "Ba 92%"}, {"frequency_cm-1": 92, "symmetry": "B2", "area_percent_of_strongest": null, "kinetic_energy_and_motion": "Ba 88%"}, {"frequency_cm-1": 94, "symmetry": "A1", "area_percent_of_strongest": null, "kinetic_energy_and_motion": "Ba 87%"}, {"frequency_cm-1": 99, "symmetry": "A1", "area_percent_of_strongest": null, "kinetic_energy_and_motion": "Ba 93%"}, {"frequency_cm-1": 105, "symmetry": "B1", "area_percent_of_strongest": null, "kinetic_energy_and_motion": "Ba 90%"}, {"frequency_cm-1": 107, "symmetry": "B2", "area_percent_of_strongest": null, "kinetic_energy_and_motion": "Ba 93%"}, {"frequency_cm-1": 108, "symmetry": "A2", "area_percent_of_strongest": null, "kinetic_energy_and_motion": "Ba 78%, O 20%"}, {"frequency_cm-1": 112, "symmetry": "A2", "area_percent_of_strongest": null, "kinetic_energy_and_motion": "O 52%, Ba 34%"}, {"frequency_cm-1": 113, "symmetry": "A1", "area_percent_of_strongest": null, "kinetic_energy_and_motion": "Ba 94%"}, {"frequency_cm-1": 113, "symmetry": "B2", "area_percent_of_strongest": null, "kinetic_energy_and_motion": "Ba 65%, O 24%"}, {"frequency_cm-1": 115, "symmetry": "B2", "area_percent_of_strongest": null, "kinetic_energy_and_motion": "Ba 61%, O 24%, Nb 15%"}, {"frequency_cm-1": 115, "symmetry": "B1", "area_percent_of_strongest": null, "kinetic_energy_and_motion": "O 49%, Ba 36%, Nb 15%"}, {"frequency_cm-1": 119, "symmetry": "B2", "area_percent_of_strongest": null, "kinetic_energy_and_motion": "Ba 76%, O 19%"}, {"frequency_cm-1": 120, "symmetry": "A1", "area_percent_of_strongest": null, "kinetic_energy_and_motion": "Ba 80%"}, {"frequency_cm-1": 123, "symmetry": "B2", "area_percent_of_strongest": null, "kinetic_energy_and_motion": "Ba 58%, O 27%, Nb 15%"}, {"frequency_cm-1": 125, "symmetry": "A1", "area_percent_of_strongest": null, "kinetic_energy_and_motion": "Ba 61%, O 22%, Nb 17%"}, {"frequency_cm-1": 125, "symmetry": "A1", "area_percent_of_strongest": null, "kinetic_energy_and_motion": "Ba 64%, O 22%"}, {"frequency_cm-1": 127, "symmetry": "B1", "area_percent_of_strongest": null, "kinetic_energy_and_motion": "O 63%, Ba 35%; bends Nb₂O₉ groups"}, {"frequency_cm-1": 127, "symmetry": "A2", "area_percent_of_strongest": null, "kinetic_energy_and_motion": "O 83%, Ba 15%; bends Nb₂O₉ groups"}, {"frequency_cm-1": 130, "symmetry": "B2", "area_percent_of_strongest": null, "kinetic_energy_and_motion": "Ba 90%"}, {"frequency_cm-1": 136, "symmetry": "B1", "area_percent_of_strongest": null, "kinetic_energy_and_motion": "O 61%, Ba 28%"}, {"frequency_cm-1": 139, "symmetry": "A2", "area_percent_of_strongest": null, "kinetic_energy_and_motion": "Ba 47%, O 45%"}, {"frequency_cm-1": 147, "symmetry": "B2", "area_percent_of_strongest": null, "kinetic_energy_and_motion": "Nb 67%, O 22%; shifts Nb₂O₉ groups"}, {"frequency_cm-1": 164, "symmetry": "A1", "area_percent_of_strongest": null, "kinetic_energy_and_motion": "Ba 53%, O 31%, Nb 16%"}, {"frequency_cm-1": 165, "symmetry": "A2", "area_percent_of_strongest": null, "kinetic_energy_and_motion": "O 57%, Nb 35%; bends Nb₂O₉ groups"}, {"frequency_cm-1": 167, "symmetry": "B1", "area_percent_of_strongest": null, "kinetic_energy_and_motion": "O 70%, Nb 22%; bends Nb₂O₉ groups"}, {"frequency_cm-1": 173, "symmetry": "A2", "area_percent_of_strongest": null, "kinetic_energy_and_motion": "O 87%; bends Nb₂O₉ groups"}, {"frequency_cm-1": 178, "symmetry": "B1", "area_percent_of_strongest": null, "kinetic_energy_and_motion": "O 91%; bends Nb₂O₉ groups"}, {"frequency_cm-1": 185, "symmetry": "B2", "area_percent_of_strongest": null, "kinetic_energy_and_motion": "O 79%; bends Nb₂O₉ groups"}, {"frequency_cm-1": 189, "symmetry": "A1", "area_percent_of_strongest": null, "kinetic_energy_and_motion": "O 81%; bends Nb₂O₉ groups"}, {"frequency_cm-1": 192, "symmetry": "A2", "area_percent_of_strongest": null, "kinetic_energy_and_motion": "O 75%, Nb 23%; bends Nb₂O₉ groups"}, {"frequency_cm-1": 193, "symmetry": "B1", "area_percent_of_strongest": null, "kinetic_energy_and_motion": "O 60%, Nb 29%; bends Nb₂O₉ groups"}, {"frequency_cm-1": 198, "symmetry": "A1", "area_percent_of_strongest": null, "kinetic_energy_and_motion": "O 51%, Nb 41%; bends Nb₂O₉ groups"}, {"frequency_cm-1": 201, "symmetry": "B2", "area_percent_of_strongest": null, "kinetic_energy_and_motion": "O 49%, Nb 42%; bends Nb₂O₉ groups"}, {"frequency_cm-1": 239, "symmetry": "B2", "area_percent_of_strongest": null, "kinetic_energy_and_motion": "O 96%"}, {"frequency_cm-1": 240, "symmetry": "A1", "area_percent_of_strongest": null, "kinetic_energy_and_motion": "O 96%"}, {"frequency_cm-1": 282, "symmetry": "A1", "area_percent_of_strongest": null, "kinetic_energy_and_motion": "O 65%, Nb 31%"}, {"frequency_cm-1": 284, "symmetry": "B1", "area_percent_of_strongest": null, "kinetic_energy_and_motion": "O 97%; bends Nb₂O₉ groups"}, {"frequency_cm-1": 289, "symmetry": "A2", "area_percent_of_strongest": null, "kinetic_energy_and_motion": "O 98%; bends Nb₂O₉ groups"}, {"frequency_cm-1": 293, "symmetry": "B2", "area_percent_of_strongest": null, "kinetic_energy_and_motion": "O 48%, Nb 46%; bends Nb₂O₉ groups"}, {"frequency_cm-1": 295, "symmetry": "A1", "area_percent_of_strongest": null, "kinetic_energy_and_motion": "Nb 59%, O 39%; bends Nb₂O₉ groups"}, {"frequency_cm-1": 295, "symmetry": "A2", "area_percent_of_strongest": null, "kinetic_energy_and_motion": "O 90%; bends Nb₂O₉ groups"}, {"frequency_cm-1": 298, "symmetry": "B1", "area_percent_of_strongest": null, "kinetic_energy_and_motion": "O 91%; bends Nb₂O₉ groups"}, {"frequency_cm-1": 312, "symmetry": "B2", "area_percent_of_strongest": null, "kinetic_energy_and_motion": "O 93%; bends Nb₂O₉ groups"}, {"frequency_cm-1": 318, "symmetry": "A1", "area_percent_of_strongest": null, "kinetic_energy_and_motion": "O 87%; bends Nb₂O₉ groups"}, {"frequency_cm-1": 322, "symmetry": "A1", "area_percent_of_strongest": null, "kinetic_energy_and_motion": "O 94%; bends Nb₂O₉ groups"}, {"frequency_cm-1": 326, "symmetry": "B2", "area_percent_of_strongest": null, "kinetic_energy_and_motion": "O 92%; bends Nb₂O₉ groups"}, {"frequency_cm-1": 339, "symmetry": "A1", "area_percent_of_strongest": null, "kinetic_energy_and_motion": "O 89%"}, {"frequency_cm-1": 342, "symmetry": "B1", "area_percent_of_strongest": null, "kinetic_energy_and_motion": "O 66%, Nb 32%; bends Nb₂O₉ groups"}, {"frequency_cm-1": 342, "symmetry": "A2", "area_percent_of_strongest": null, "kinetic_energy_and_motion": "O 66%, Nb 32%; bends Nb₂O₉ groups"}, {"frequency_cm-1": 346, "symmetry": "B2", "area_percent_of_strongest": null, "kinetic_energy_and_motion": "O 75%, Nb 24%; bends Nb₂O₉ groups"}, {"frequency_cm-1": 354, "symmetry": "A1", "area_percent_of_strongest": null, "kinetic_energy_and_motion": "O 81%, Nb 18%"}, {"frequency_cm-1": 362, "symmetry": "B2", "area_percent_of_strongest": null, "kinetic_energy_and_motion": "O 70%, Nb 27%"}, {"frequency_cm-1": 379, "symmetry": "B2", "area_percent_of_strongest": null, "kinetic_energy_and_motion": "O 91%; bends Nb₂O₉ groups"}, {"frequency_cm-1": 387, "symmetry": "A1", "area_percent_of_strongest": null, "kinetic_energy_and_motion": "O 84%; bends Nb₂O₉ groups"}, {"frequency_cm-1": 410, "symmetry": "B1", "area_percent_of_strongest": null, "kinetic_energy_and_motion": "O 99%"}, {"frequency_cm-1": 410, "symmetry": "A2", "area_percent_of_strongest": null, "kinetic_energy_and_motion": "O 99%"}, {"frequency_cm-1": 413, "symmetry": "B2", "area_percent_of_strongest": null, "kinetic_energy_and_motion": "O 96%"}, {"frequency_cm-1": 419, "symmetry": "A1", "area_percent_of_strongest": null, "kinetic_energy_and_motion": "O 96%; bends Nb₂O₉ groups"}, {"frequency_cm-1": 420, "symmetry": "B2", "area_percent_of_strongest": null, "kinetic_energy_and_motion": "O 93%; bends Nb₂O₉ groups"}, {"frequency_cm-1": 449, "symmetry": "A1", "area_percent_of_strongest": null, "kinetic_energy_and_motion": "O 97%; stretches Nb–O"}, {"frequency_cm-1": 450, "symmetry": "B2", "area_percent_of_strongest": null, "kinetic_energy_and_motion": "O 97%; stretches Nb–O"}, {"frequency_cm-1": 451, "symmetry": "B1", "area_percent_of_strongest": null, "kinetic_energy_and_motion": "O 97%; stretches Nb–O"}, {"frequency_cm-1": 451, "symmetry": "A2", "area_percent_of_strongest": null, "kinetic_energy_and_motion": "O 97%; stretches Nb–O"}, {"frequency_cm-1": 530, "symmetry": "A1", "area_percent_of_strongest": null, "kinetic_energy_and_motion": "O 86%; stretches Nb–O"}, {"frequency_cm-1": 561, "symmetry": "B2", "area_percent_of_strongest": null, "kinetic_energy_and_motion": "O 91%; stretches Nb–O"}, {"frequency_cm-1": 564, "symmetry": "A1", "area_percent_of_strongest": null, "kinetic_energy_and_motion": "O 92%; stretches Nb–O"}, {"frequency_cm-1": 579, "symmetry": "B2", "area_percent_of_strongest": null, "kinetic_energy_and_motion": "O 90%; stretches Nb–O"}, {"frequency_cm-1": 581, "symmetry": "B1", "area_percent_of_strongest": null, "kinetic_energy_and_motion": "O 91%; stretches Nb–O antisymmetrically"}, {"frequency_cm-1": 582, "symmetry": "A2", "area_percent_of_strongest": null, "kinetic_energy_and_motion": "O 90%; stretches Nb–O antisymmetrically"}, {"frequency_cm-1": 588, "symmetry": "A1", "area_percent_of_strongest": null, "kinetic_energy_and_motion": "O 90%; stretches Nb–O"}, {"frequency_cm-1": 614, "symmetry": "A2", "area_percent_of_strongest": null, "kinetic_energy_and_motion": "O 86%; stretches Nb–O antisymmetrically"}, {"frequency_cm-1": 615, "symmetry": "B1", "area_percent_of_strongest": null, "kinetic_energy_and_motion": "O 85%; stretches Nb–O antisymmetrically"}, {"frequency_cm-1": 619, "symmetry": "B2", "area_percent_of_strongest": null, "kinetic_energy_and_motion": "O 85%; stretches Nb–O"}, {"frequency_cm-1": 633, "symmetry": "A1", "area_percent_of_strongest": null, "kinetic_energy_and_motion": "O 85%; stretches Nb–O antisymmetrically"}, {"frequency_cm-1": 639, "symmetry": "B2", "area_percent_of_strongest": null, "kinetic_energy_and_motion": "O 86%; stretches Nb–O"}, {"frequency_cm-1": 745, "symmetry": "A1", "area_percent_of_strongest": null, "kinetic_energy_and_motion": "O 99%; stretches Nb–O symmetrically"}, {"frequency_cm-1": 774, "symmetry": "B2", "area_percent_of_strongest": null, "kinetic_energy_and_motion": "O 95%; stretches Nb–O symmetrically"}, {"frequency_cm-1": 788, "symmetry": "A1", "area_percent_of_strongest": null, "kinetic_energy_and_motion": "O 94%; stretches Nb–O symmetrically"}, {"frequency_cm-1": 790, "symmetry": "B2", "area_percent_of_strongest": null, "kinetic_energy_and_motion": "O 94%; stretches Nb–O symmetrically"}], "optical_modes_by_where_symmetry_allows_them": {"Raman": "20A2", "Raman and infrared": "30A1 + 19B1 + 30B2"}, "mean_electronic_permittivity": 4.06}, "structure": {"cell": {"a": 6.045, "b": 10.602, "c": 18.196}, "sites": [["Ba", "4a", 0, -0.0048, 0], ["Ba", "4a", 0, 0.0039, 0.2698], ["Ba", "4a", 0, 0.3111, 0.6572], ["Ba", "4a", 0, 0.3244, 0.8837], ["Ba", "4a", 0, 0.3476, 0.1123], ["Nb", "4a", 0, 0.3408, 0.4664], ["Nb", "4a", 0, 0.3357, 0.3053], ["O", "4a", 0, 0.071, 0.6358], ["O", "4a", 0, 0.1931, 0.397], ["O", "4a", 0, 0.477, 0.2432], ["O", "4a", 0, 0.5127, 0.503], ["O", "8b", 0.2218, 0.4071, 0.3807], ["O", "8b", 0.2289, 0.2373, 0.2602], ["O", "8b", 0.2398, 0.2848, 0.5247]], "relaxed_in": "r²SCAN", "starting_structure": "a calculated one from the Materials Project"}, "ground_state": {"method": "r²SCAN", "program": "dft", "energy_above_hull_meV_per_atom": 17, "magnetic_order": "none"}, "notes_on_the_results": {"notes": ["Its lines under 50 cm⁻¹ aren't counted among the strongest, in the shares or in the efficiencies. They lie close to the laser's own line, and their areas go nearly as the inverse square of an unsure frequency. As calculated, and in percent of the strongest line above 50 cm⁻¹, those areas are 3 at 39, under 1 at 39 and 3 at 45 cm⁻¹.", "By the unsettled areas, the line of largest area above 50 cm⁻¹, at 788 cm⁻¹ and of symmetry A1, has an efficiency of 137 × 10⁻⁹ per cm and steradian, and 15% of the area of all the transverse lines above 50 cm⁻¹. Together, they have 926 × 10⁻⁹ per cm and steradian.", "No strongest line or area counts as a value, since the structure is unstable as calculated.", "In the vibration at 788 cm⁻¹, with the largest move of an atom taken as 0.1 Å, the first-order changes of length include +0.01 to +0.11 Å for Nb–O (1.88 to 2.25 Å long, and changing most at 1.88) and −0.10 to 0.00 Å for Ba–O (2.48 to 2.94 Å long, and changing most at 2.74).", "For the three strongest lines above 50 cm⁻¹ by the unsettled areas, the sites with at least 15% of the kinetic energy are: O7 (31%), O6 (27%) and O3 (23%) in the A1 line at 788 cm⁻¹; O1 (78%) in the A1 line at 240 cm⁻¹; Ba1 (38%) and Ba2 (28%) in the B1 line at 74 cm⁻¹. An element's sites are numbered in the structure's order.", "An imaginary frequency means that in r²SCAN the crystal would distort along that vibration. Moving the atoms along the vibration at 77i cm⁻¹ would lower the space group to P2_1."]}, "run_times": {"this_property": ["r²SCAN DFPT Γ-point phonons, permittivity and Born charges with their ground state (34 atoms, 24 k-points, further k-points of its own for the field's response): 42 min on 4 vCPUs (AMD EPYC 7R13).", "r²SCAN DFPT Raman tensors and χ⁽²⁾ with their ground state (34 atoms, 9 k-points, 32-point k-mesh for the density and further k-points of its own for the field's response): 13 s on one H100 GPU.", "Together these used 2.8 vCPU-hours and 13 s of an H100."]}}